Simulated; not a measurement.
{"series": "Ions by the loss of I from MH2I2, in the gas", "what_changes": "the central atom, M", "about": "These values are gathered from the members' own records, and the series may have further members that aren't given here. A pair of members is compared in the methods that have both. The methods disagree on it if two put it in opposite orders, each by more than any stated margin, and it's otherwise too close to tell if one is within that margin. Signs are counted likewise. A percentage is null where the mean size is within the margin. Agreement between methods doesn't show that they're right.", "quantities": [{"quantity": "the threshold at 0 K of dissociative attachment, with the electron on what is lost, in eV", "methods_and_checks": ["A threshold is the least energy that an electron has to bring for the parts at rest, with no barrier or resonance calculated, and a negative one means that the step gives out energy. Single points in PySCF, in a triple-zeta basis with diffuse functions (quadruple zeta for CCSD(T)), on ωB97X-D3(BJ) structures, with a shared spin–orbit shift and, unless the value is vertical, zero-point energy. A member may never have been made. Each ion has the lowest form that any start reached. Other isomers weren't searched for, and may lie lower. Thresholds of attachment aren't checked against measurements."], "members": [{"member": "e⁻ + CH2I2 → CH2I + I⁻", "ωB97M-V": -0.83, "PBE0-D3(BJ)": -0.84, "r²SCAN-D4": -1.03, "B2GP-PLYP-D3(BJ)": -0.79, "CCSD(T)": -0.83}, {"member": "e⁻ + SiH2I2 → SiH2I + I⁻", "ωB97M-V": 0.12, "PBE0-D3(BJ)": 0.08, "r²SCAN-D4": -0.04, "B2GP-PLYP-D3(BJ)": 0.13, "CCSD(T)": 0.07}, {"member": "e⁻ + GeH2I2 → GeH2I + I⁻", "ωB97M-V": -0.31, "PBE0-D3(BJ)": -0.25, "r²SCAN-D4": -0.36, "B2GP-PLYP-D3(BJ)": -0.18, "CCSD(T)": -0.27}, {"member": "e⁻ + SnH2I2 → SnH2I + I⁻", "ωB97M-V": -0.36, "PBE0-D3(BJ)": -0.31, "r²SCAN-D4": -0.42, "B2GP-PLYP-D3(BJ)": -0.23, "CCSD(T)": -0.32}], "agreement": {"margin": 0.05, "all methods": {"on_each_member's_sign": {"agree": 3, "disagree": 0, "too_close_to_tell": 1}, "on_each_pair's_order": {"agree": 5, "disagree": 0, "too_close_to_tell": 1}}, "PBE0-D3(BJ) against ωB97M-V": {"on_each_member's_sign": {"agree": 4, "disagree": 0}, "on_each_pair's_order": {"agree": 5, "disagree": 0, "too_close_to_tell": 1}, "mean_difference": 0.015, "mean_absolute_difference_as_percent_of_the_mean_size": 9.9, "mean_absolute_difference_in_changes_between_members_as_percent_of_their_mean_size": 12.4}, "r²SCAN-D4 against ωB97M-V": {"on_each_member's_sign": {"agree": 3, "disagree": 0, "too_close_to_tell": 1}, "on_each_pair's_order": {"agree": 5, "disagree": 0, "too_close_to_tell": 1}, "mean_difference": -0.118, "mean_absolute_difference_as_percent_of_the_mean_size": 29.0, "mean_absolute_difference_in_changes_between_members_as_percent_of_their_mean_size": 19.0}, "B2GP-PLYP-D3(BJ) against ωB97M-V": {"on_each_member's_sign": {"agree": 4, "disagree": 0}, "on_each_pair's_order": {"agree": 5, "disagree": 0, "too_close_to_tell": 1}, "mean_difference": 0.0775, "mean_absolute_difference_as_percent_of_the_mean_size": 19.1, "mean_absolute_difference_in_changes_between_members_as_percent_of_their_mean_size": 15.5}, "CCSD(T) against ωB97M-V": {"on_each_member's_sign": {"agree": 4, "disagree": 0}, "on_each_pair's_order": {"agree": 5, "disagree": 0, "too_close_to_tell": 1}, "mean_difference": 0.0075, "mean_absolute_difference_as_percent_of_the_mean_size": 8.0, "mean_absolute_difference_in_changes_between_members_as_percent_of_their_mean_size": 10.7}}}, {"quantity": "the threshold at 0 K of dissociative ionisation, in eV", "methods_and_checks": ["A threshold is the least energy that an electron has to bring for the parts at rest, with no barrier or resonance calculated, and a negative one means that the step gives out energy. Single points in PySCF, in a triple-zeta basis with diffuse functions (quadruple zeta for CCSD(T)), on ωB97X-D3(BJ) structures, with a shared spin–orbit shift and, unless the value is vertical, zero-point energy. A member may never have been made. Each ion has the lowest form that any start reached. Other isomers weren't searched for, and may lie lower. The check that follows covers only the members that are marked as within it. On 16 measured thresholds of dissociative ionisation (of halomethanes, three hydrides and three carbonyls), ωB97M-V is off by a mean of 0.25 eV (2.1%), which passes the limit of 3% that was set beforehand, as do its trends."], "members": [{"member": "e⁻ + CH2I2 → CH2I⁺ + I + 2 e⁻", "note": "It's within the check.", "ωB97M-V": 10.45, "PBE0-D3(BJ)": 10.59, "r²SCAN-D4": 10.5, "B2GP-PLYP-D3(BJ)": 10.42, "CCSD(T)": 10.36}, {"member": "e⁻ + SiH2I2 → SiH2I⁺ + I + 2 e⁻", "ωB97M-V": 10.61, "PBE0-D3(BJ)": 10.78, "r²SCAN-D4": 10.76, "B2GP-PLYP-D3(BJ)": 10.62, "CCSD(T)": 10.62}, {"member": "e⁻ + GeH2I2 → GeH2I⁺ + I + 2 e⁻", "ωB97M-V": 10.3, "PBE0-D3(BJ)": 10.44, "r²SCAN-D4": 10.45, "B2GP-PLYP-D3(BJ)": 10.36, "CCSD(T)": 10.33}, {"member": "e⁻ + SnH2I2 → SnH2I⁺ + I + 2 e⁻", "ωB97M-V": 10.12, "PBE0-D3(BJ)": 10.21, "r²SCAN-D4": 10.22, "B2GP-PLYP-D3(BJ)": 10.18, "CCSD(T)": 10.15}], "agreement": {"margin": 0.05, "all methods": {"on_each_member's_sign": {"agree": 4, "disagree": 0}, "on_each_pair's_order": {"agree": 5, "disagree": 0, "too_close_to_tell": 1}}, "PBE0-D3(BJ) against ωB97M-V": {"on_each_member's_sign": {"agree": 4, "disagree": 0}, "on_each_pair's_order": {"agree": 6, "disagree": 0}, "mean_difference": 0.135, "mean_absolute_difference_as_percent_of_the_mean_size": 1.3, "mean_absolute_difference_in_changes_between_members_as_percent_of_their_mean_size": 14.8}, "r²SCAN-D4 against ωB97M-V": {"on_each_member's_sign": {"agree": 4, "disagree": 0}, "on_each_pair's_order": {"agree": 5, "disagree": 0, "too_close_to_tell": 1}, "mean_difference": 0.113, "mean_absolute_difference_as_percent_of_the_mean_size": 1.1, "mean_absolute_difference_in_changes_between_members_as_percent_of_their_mean_size": 21.6}, "B2GP-PLYP-D3(BJ) against ωB97M-V": {"on_each_member's_sign": {"agree": 4, "disagree": 0}, "on_each_pair's_order": {"agree": 6, "disagree": 0}, "mean_difference": 0.025, "mean_absolute_difference_as_percent_of_the_mean_size": 0.4, "mean_absolute_difference_in_changes_between_members_as_percent_of_their_mean_size": 19.8}, "CCSD(T) against ωB97M-V": {"on_each_member's_sign": {"agree": 4, "disagree": 0}, "on_each_pair's_order": {"agree": 5, "disagree": 0, "too_close_to_tell": 1}, "mean_difference": -0.005, "mean_absolute_difference_as_percent_of_the_mean_size": 0.4, "mean_absolute_difference_in_changes_between_members_as_percent_of_their_mean_size": 23.5}}}, {"quantity": "the threshold at 0 K of dissociative attachment, with the electron on what remains, in eV", "methods_and_checks": ["A threshold is the least energy that an electron has to bring for the parts at rest, with no barrier or resonance calculated, and a negative one means that the step gives out energy. Single points in PySCF, in a triple-zeta basis with diffuse functions (quadruple zeta for CCSD(T)), on ωB97X-D3(BJ) structures, with a shared spin–orbit shift and, unless the value is vertical, zero-point energy. A member may never have been made. Each ion has the lowest form that any start reached. Other isomers weren't searched for, and may lie lower. Thresholds of attachment aren't checked against measurements."], "members": [{"member": "e⁻ + CH2I2 → CH2I⁻ + I", "ωB97M-V": 0.97, "PBE0-D3(BJ)": 1.15, "r²SCAN-D4": 1.04, "B2GP-PLYP-D3(BJ)": 1.11, "CCSD(T)": 0.98}, {"member": "e⁻ + SiH2I2 → SiH2I⁻ + I", "ωB97M-V": 0.78, "PBE0-D3(BJ)": 0.97, "r²SCAN-D4": 0.95, "B2GP-PLYP-D3(BJ)": 0.98, "CCSD(T)": 0.82}, {"member": "e⁻ + GeH2I2 → GeH2I⁻ + I", "ωB97M-V": 0.06, "PBE0-D3(BJ)": 0.27, "r²SCAN-D4": 0.21, "B2GP-PLYP-D3(BJ)": 0.29, "CCSD(T)": 0.14}, {"member": "e⁻ + SnH2I2 → SnH2I⁻ + I", "ωB97M-V": -0.11, "PBE0-D3(BJ)": 0.04, "r²SCAN-D4": -0.03, "B2GP-PLYP-D3(BJ)": 0.03, "CCSD(T)": -0.09}], "agreement": {"margin": 0.05, "all methods": {"on_each_member's_sign": {"agree": 3, "disagree": 0, "too_close_to_tell": 1}, "on_each_pair's_order": {"agree": 6, "disagree": 0}}, "PBE0-D3(BJ) against ωB97M-V": {"on_each_member's_sign": {"agree": 3, "disagree": 0, "too_close_to_tell": 1}, "on_each_pair's_order": {"agree": 6, "disagree": 0}, "mean_difference": 0.182, "mean_absolute_difference_as_percent_of_the_mean_size": 38.0, "mean_absolute_difference_in_changes_between_members_as_percent_of_their_mean_size": 4.8}, "r²SCAN-D4 against ωB97M-V": {"on_each_member's_sign": {"agree": 3, "disagree": 0, "too_close_to_tell": 1}, "on_each_pair's_order": {"agree": 6, "disagree": 0}, "mean_difference": 0.117, "mean_absolute_difference_as_percent_of_the_mean_size": 24.5, "mean_absolute_difference_in_changes_between_members_as_percent_of_their_mean_size": 9.3}, "B2GP-PLYP-D3(BJ) against ωB97M-V": {"on_each_member's_sign": {"agree": 3, "disagree": 0, "too_close_to_tell": 1}, "on_each_pair's_order": {"agree": 6, "disagree": 0}, "mean_difference": 0.178, "mean_absolute_difference_as_percent_of_the_mean_size": 37.0, "mean_absolute_difference_in_changes_between_members_as_percent_of_their_mean_size": 8.3}, "CCSD(T) against ωB97M-V": {"on_each_member's_sign": {"agree": 4, "disagree": 0}, "on_each_pair's_order": {"agree": 6, "disagree": 0}, "mean_difference": 0.0375, "mean_absolute_difference_as_percent_of_the_mean_size": 7.8, "mean_absolute_difference_in_changes_between_members_as_percent_of_their_mean_size": 5.8}}}]}